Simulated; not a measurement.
{"property": "hyperfine couplings of a paramagnetic defect, as ESR and ENDOR would see them", "host": "germanium", "formula": "Ge", "defect": "As on a site of Ge next to a vacancy of Ge", "symbol": "As_Ge–v_Ge", "charge": 0, "spin_S": "1/2", "method": "Every coupling is calculated by DFT, and not measured, in the plane-wave PAW program VASP 6.6.1 (a patched build), with the tensors as in Szász, Hornos, Marsman and Gali (Phys. Rev. B 88, 075202). Each is under its method's name: the screened hybrid HSE06; DD-PBE0, an unscreened hybrid with a share of 1/ε∞ = 0.065 of exact exchange (with ε∞ from HSE06 in our DFT code); the meta-GGA r²SCAN; or the GGA PBEsol. With less exact exchange a trapped carrier tends to spread further. The cell has 216 sites, on the measured lattice (at 298 K, doi:10.1107/S0021889875010965), with one mean-value k-point, a cutoff of 280 eV and the PAW files As_GW and Ge_GW. The starting structure and the spin came from an earlier search over sites, shapes and spins, in r²SCAN and HSE06 in our DFT code. HSE06 relaxed it at that spin, aiming at forces under 0.05 eV/Å. Each method was then made self-consistent at that one structure and spin, from HSE06's orbitals. To show the one k-point's error, which is probably smaller in the hybrids, PBEsol was also run on a 2×2×2 Monkhorst–Pack mesh. It leaves out the frozen core's polarisation at As and Ge. No quadrupole coupling is given for Ge, as the field gradient there depends too much on the PAW file or on spin–orbit coupling. The calculation is scalar-relativistic, with no spin–orbit coupling, and so has no g shift and no orbital term. It has no vibrations either. Nuclear spins, moments and abundances are from EasySpin's table, after Stone (IAEA INDC(NDS)-0658 and 0650).", "lab_check": "For nuclei other than transition-metal guests' own, the method passed its check against 73 measured couplings of 45 centres: HSE06's median error in a coupling's size was 7%, with 65 within 30%. DD-PBE0's was 7%, r²SCAN's 10% and PBEsol's 19%. HSE06's median error in 16 measured quadrupole couplings' sizes was 8%, and 58 of 71 centres had the point group of their source's model. Signs weren't checked, and many of the measured values were read from abstracts or from others' tables. Another 8 measured centres have no finished calculation.", "known_error": "In tests in HSE06 on a few centres, the largest coupling of the atom with the most spin changed by up to 7% in a cell twice as large (5 centres, in SiC, AlN, Si₃N₄ and HfO₂), by up to 3% with a higher cutoff and finer grids (9 centres), and by under 1% when relaxed further (10). In the first two of those tests, weaker couplings changed by up to 11% and 6%. All of those were at the Γ point. For five more centres in smaller cells of InGaZnO₄, In₂O₃ and ZnO, three of them at a mean-value point, the higher cutoff and finer grids changed none by over 4%. In narrower gaps the spin reaches further, and the errors are larger: for Se⁺ in Si, in PBEsol, 512 sites on a mesh changed the nearest Si's coupling by about 20%, and a weaker one by over a factor of two. Each PAW file was tested on a few small radicals or free ions, against all-electron X2C in PySCF in the same functional, with the coupling's operator by our own code. Each isotope below has VASP's error in a for the worst test with s-like spin, and for the worst with pure p or d spin, whose a comes from polarisation alone, where there was such a test. Those errors are percentages of the all-electron HSE06 value, and a positive one lies on the side away from zero. With p or d spin, much of r²SCAN's and PBEsol's difference from HSE06 in a is this error in the core's treatment, so b and the atoms' spins compare the functionals more fairly. The field gradients weren't tested in that way. Quadrupole couplings of B, Zn, Ga, Ge and In may be somewhat off. Searching 61 defects again, with three times the random moves, found a lower state at 7 of their 183 stable charges (4%).", "definitions": "Couplings are for H = S·A·I, with the state's whole spin S, and include the sign of the isotope's magnetic moment. The isotropic part a is the contact term. The axial part b is half of the dipolar principal value of largest size, so an axial tensor has a + 2b along its axis and a − b across it. At g = 2, 28.0 MHz splits a line by 1 mT. Vzz is the electric field gradient's principal value of largest size, and η is |Vxx − Vyy|/|Vzz|. In the methods other than HSE06, b and Vzz are from the principal values whose axes lie nearest to HSE06's. An atom's spin is the net spin, in electrons, of all the space that is nearer to it than to any other atom, so a vacancy's is shared among its neighbours. The parts by angular momentum are those within its PAW sphere, which misses much of a diffuse orbital and can take in some of a neighbour's. Places are in Å from the defect's middle. They and the axes are in the Cartesian frame of the primitive cell below. A small v is a vacancy.", "notes": ["In HSE06 14% of the net spin lies on the half of the cell's atoms that are furthest from the defect and from its main spins, so its couplings probably depend on the cell's size.", "In PBEsol on the mesh a level is partly filled, or a filled one lies above an empty one, so there the state isn't a gapped ground state at this spin.", "In PBEsol the largest coupling of the atom with the most spin differs between the one k-point and the mesh by 57% of the larger, so the other methods' values may be rough too."], "structure_in_HSE06": {"in_words": "One As lies on a 4-fold site of Ge, with 3 Ge at 2.48 Å. A 4-fold site of Ge is empty, 2.21 Å from the As.", "atoms_as_element_x_y_z_spin": ["As 0.64 0.64 -0.64 0.01", "Ge 0.47 -1.97 1.80 0.05", "Ge -1.81 -1.97 -0.48 0.05", "Ge -1.93 0.60 1.92 0.32", "Ge -0.56 2.18 -2.17 0.00", "Ge 2.17 2.18 0.56 0.00", "Ge 2.17 -0.57 -2.17 0.01"]}, "spin_on_all_atoms_by_element": {"HSE06": {"As": 0.01, "Ge": 0.99}, "DD-PBE0": {"As": 0.01, "Ge": 0.99}, "r²SCAN": {"As": 0.0, "Ge": 1.0}, "PBEsol": {"As": 0.01, "Ge": 0.99}, "PBEsol on the mesh": {"As": 0.02, "Ge": 0.98}}, "isotopes": {"⁷⁵As": {"I": "3/2", "γ/2π_MHz/T": 7.315, "Q_barn": 0.314, "natural_abundance_percent": 100.0, "tests_on_radicals": {"with s-like spin": {"all_electron_a_in_HSE06_MHz": 1127, "VASP's_error_percent": {"HSE06": 2, "r²SCAN": -3, "PBEsol": 3}}, "with pure p spin": {"all_electron_a_in_HSE06_MHz": -25.0, "VASP's_error_percent": {"HSE06": 43, "r²SCAN": 218, "PBEsol": -30}}, "VASP's_error_in_b_in_HSE06_percent": 1}}, "⁷³Ge": {"I": "9/2", "γ/2π_MHz/T": -1.49, "Q_barn": -0.19, "natural_abundance_percent": 7.73, "tests_on_radicals": {"with s-like spin": {"all_electron_a_in_HSE06_MHz": -209, "VASP's_error_percent": {"HSE06": 1, "r²SCAN": -2, "PBEsol": 1}}, "with pure p spin": {"all_electron_a_in_HSE06_MHz": -60.2, "VASP's_error_percent": {"HSE06": -3, "r²SCAN": -14, "PBEsol": 0}}, "VASP's_error_in_b_in_HSE06_percent": 1}}}, "about_the_shells": "No symmetry was imposed on the runs. The approximate point group has those of the crystal's operations that keep the nearby atoms within 0.07 Å (0.2 Å in a flexible network, if its bonds match), and the main spins and their couplings within 15%, in HSE06 or on a mesh if one was run. Spins and tensors are averaged over it, since the supercell and its k-point often have less symmetry than the defect. Where they split like nuclei by more than that, the group found is too low. A shell is the nuclei of one element that lie about as far from the defect's middle and whose principal values match within about 5% of the largest, by symmetry or by chance. Its values are their mean, and its place, neighbours and axis are those of one of them. Only the defect's own atoms, those with the most spin and the most strongly coupled are given, and none that lies nearly as close to the defect's image in the next cell. The values are for one frozen structure, whose spin can be gathered on fewer atoms than ESR finds. A real centre that hops or tunnels between like distortions shows their average, and one on another of the host's sites may differ.", "approximate_point_group": "Cs", "shells": [{"nucleus": "⁷⁵As", "count": 1, "role": "the defect's own", "caution": "Some of these results are doubtful; see the notes after them.", "place_Å": "0.64 0.64 -0.64", "from_the_nearest_atom_with_the_most_spin_Å": 3.62, "neighbours": "3 Ge at 2.48 Å", "spin_on_each_atom": {"HSE06": 0.006, "DD-PBE0": 0.005, "r²SCAN": 0.004, "PBEsol": 0.006, "PBEsol on the mesh": 0.02}, "spin_in_its_sphere_in_HSE06": {"p": -0.001, "d": 0.001}, "isotropic_a_MHz": {"HSE06": 1.35, "DD-PBE0": 0.49, "r²SCAN": 13.0, "PBEsol": -0.84, "PBEsol on the mesh": 51.2}, "axial_b_MHz": {"HSE06": -0.76, "DD-PBE0": -0.27, "r²SCAN": -0.91, "PBEsol": 0.46, "PBEsol on the mesh": -2.75}, "principal_values_in_HSE06_MHz": [2.59, 1.63, -0.16], "axis_of_b_in_HSE06": "0.62 -0.47 -0.62", "quadrupole_coupling_eQVzz/h_MHz": {"HSE06": -73.3, "DD-PBE0": -63.7, "r²SCAN": -71.0, "PBEsol": -56.6, "PBEsol on the mesh": -64.8}, "η_in_HSE06": 0.05, "notes_on_the_results": {"caution": ["Between the one k-point and the mesh, PBEsol differs by over a third in this shell's largest hyperfine coupling, so every method is rough there."]}}, {"nucleus": "⁷³Ge", "count": 1, "role": "the one with the most spin in HSE06", "caution": "Some of these results are doubtful; see the notes after them.", "place_Å": "-1.93 0.60 1.92", "neighbours": "3 Ge at 2.47 to 2.48 Å", "spin_on_each_atom": {"HSE06": 0.317, "DD-PBE0": 0.236, "r²SCAN": 0.278, "PBEsol": 0.191, "PBEsol on the mesh": 0.088}, "spin_in_its_sphere_in_HSE06": {"s": 0.049, "p": 0.14, "d": -0.001}, "isotropic_a_MHz": {"HSE06": -174, "DD-PBE0": -135, "r²SCAN": -152, "PBEsol": -118, "PBEsol on the mesh": -50.9}, "axial_b_MHz": {"HSE06": -14.6, "DD-PBE0": -10.7, "r²SCAN": -13.2, "PBEsol": -8.38}, "principal_values_in_HSE06_MHz": [-204, -160, -160], "axis_of_b_in_HSE06": "-0.56 0.61 0.56", "notes_on_the_results": {"caution": ["Between the one k-point and the mesh, PBEsol differs by over a third in this shell's largest hyperfine coupling, so every method is rough there."]}}, {"nucleus": "⁷³Ge", "count": 2, "place_Å": "0.47 -1.97 1.80", "from_the_nearest_atom_with_the_most_spin_Å": 3.52, "neighbours": "3 Ge at 2.47 to 2.55 Å", "spin_on_each_atom": {"HSE06": 0.046, "DD-PBE0": 0.043, "r²SCAN": 0.042, "PBEsol": 0.04, "PBEsol on the mesh": 0.036}, "spin_in_its_sphere_in_HSE06": {"s": 0.009, "p": 0.016, "d": 0.002}, "isotropic_a_MHz": {"HSE06": -34.1, "DD-PBE0": -28.4, "r²SCAN": -32.7, "PBEsol": -25.2, "PBEsol on the mesh": -26.1}, "axial_b_MHz": {"HSE06": -1.93, "DD-PBE0": -1.74, "r²SCAN": -1.81, "PBEsol": -1.59, "PBEsol on the mesh": -1.13}, "principal_values_in_HSE06_MHz": [-37.9, -32.6, -31.7], "axis_of_b_in_HSE06": "-0.60 0.65 -0.45"}, {"nucleus": "⁷³Ge", "count": 2, "caution": "Some of these results are doubtful; see the notes after them.", "place_Å": "2.12 -3.43 0.64", "from_the_nearest_atom_with_the_most_spin_Å": 5.85, "neighbours": "4 Ge at 2.44 to 2.49 Å", "spin_on_each_atom": {"HSE06": 0.036, "DD-PBE0": 0.033, "r²SCAN": 0.036, "PBEsol": 0.031, "PBEsol on the mesh": 0.016}, "spin_in_its_sphere_in_HSE06": {"s": 0.003, "p": 0.021}, "isotropic_a_MHz": {"HSE06": -9.54, "DD-PBE0": -7.64, "r²SCAN": -9.96, "PBEsol": -6.95, "PBEsol on the mesh": -3.68}, "axial_b_MHz": {"HSE06": -2.23, "DD-PBE0": -2.05, "r²SCAN": -2.2, "PBEsol": -1.88, "PBEsol on the mesh": -0.67}, "principal_values_in_HSE06_MHz": [-14.0, -7.43, -7.17], "axis_of_b_in_HSE06": "-0.59 0.66 0.47", "notes_on_the_results": {"caution": ["Between the one k-point and the mesh, PBEsol differs by over a third in this shell's largest hyperfine coupling, so every method is rough there."]}}, {"nucleus": "⁷³Ge", "count": 2, "caution": "Some of these results are doubtful; see the notes after them.", "place_Å": "-4.86 3.59 2.06", "from_the_nearest_atom_with_the_most_spin_Å": 4.19, "neighbours": "4 Ge at 2.44 to 2.47 Å", "spin_on_each_atom": {"HSE06": 0.038, "DD-PBE0": 0.034, "r²SCAN": 0.037, "PBEsol": 0.031, "PBEsol on the mesh": 0.015}, "spin_in_its_sphere_in_HSE06": {"s": 0.002, "p": 0.022, "d": 0.001}, "isotropic_a_MHz": {"HSE06": -6.64, "DD-PBE0": -5.7, "r²SCAN": -7.25, "PBEsol": -6.14, "PBEsol on the mesh": -3.07}, "axial_b_MHz": {"HSE06": -2.46, "DD-PBE0": -2.17, "r²SCAN": -2.4, "PBEsol": -1.93, "PBEsol on the mesh": -0.75}, "principal_values_in_HSE06_MHz": [-11.6, -4.31, -4.05], "axis_of_b_in_HSE06": "-0.58 0.65 0.49", "notes_on_the_results": {"caution": ["Between the one k-point and the mesh, PBEsol differs by over a third in this shell's largest hyperfine coupling, so every method is rough there."]}}, {"nucleus": "⁷³Ge", "count": 2, "caution": "Some of these results are doubtful; see the notes after them.", "place_Å": "-3.42 2.15 0.67", "from_the_nearest_atom_with_the_most_spin_Å": 2.48, "neighbours": "4 Ge at 2.44 to 2.48 Å", "spin_on_each_atom": {"HSE06": 0.046, "DD-PBE0": 0.041, "r²SCAN": 0.041, "PBEsol": 0.037, "PBEsol on the mesh": 0.017}, "spin_in_its_sphere_in_HSE06": {"s": 0.002, "p": 0.02, "d": 0.003}, "isotropic_a_MHz": {"HSE06": -6.43, "DD-PBE0": -6.92, "r²SCAN": -7.87, "PBEsol": -7.93, "PBEsol on the mesh": -3.68}, "axial_b_MHz": {"HSE06": -2.45, "DD-PBE0": -2.09, "r²SCAN": -2.28, "PBEsol": -1.83, "PBEsol on the mesh": -0.6}, "principal_values_in_HSE06_MHz": [-11.3, -4.38], "axis_of_b_in_HSE06": "-0.60 0.71 -0.37", "notes_on_the_results": {"caution": ["Between the one k-point and the mesh, PBEsol differs by over a third in this shell's largest hyperfine coupling, so every method is rough there."]}}, {"nucleus": "⁷³Ge", "count": 1, "caution": "Some of these results are doubtful; see the notes after them.", "place_Å": "-4.87 0.77 4.87", "from_the_nearest_atom_with_the_most_spin_Å": 4.18, "neighbours": "4 Ge at 2.45 to 2.46 Å", "spin_on_each_atom": {"HSE06": 0.033, "DD-PBE0": 0.029, "r²SCAN": 0.032, "PBEsol": 0.027, "PBEsol on the mesh": 0.014}, "spin_in_its_sphere_in_HSE06": {"s": 0.002, "p": 0.019, "d": 0.001}, "isotropic_a_MHz": {"HSE06": -6.46, "DD-PBE0": -5.3, "r²SCAN": -6.8, "PBEsol": -4.95, "PBEsol on the mesh": -1.99}, "axial_b_MHz": {"HSE06": -2.07, "DD-PBE0": -1.83, "r²SCAN": -2.04, "PBEsol": -1.62, "PBEsol on the mesh": -0.67}, "principal_values_in_HSE06_MHz": [-10.6, -4.45, -4.33], "axis_of_b_in_HSE06": "-0.55 0.63 0.55", "notes_on_the_results": {"caution": ["Between the one k-point and the mesh, PBEsol differs by over a third in this shell's largest hyperfine coupling, so every method is rough there."]}}], "agreement_between_methods": {"about": "Each is against HSE06. The overlap is 1 − Σ|s − s′|/Σ(|s| + |s′|) over all atoms, and is 1 where their spins are the same. The counts and the mean are over the shells above that have a principal value of 5 MHz or more in HSE06, and the mean is of the changes' sizes, in the principal value whose axis lies nearest to that of HSE06's largest.", "DD-PBE0": {"overlap_of_the_atoms'_spins": 0.88, "shells_with_the_same_sign_of_a": "6 of 6", "same_strongest_shell": true, "mean_change_in_the_largest_principal_value_percent": 14}, "r²SCAN": {"overlap_of_the_atoms'_spins": 0.93, "shells_with_the_same_sign_of_a": "6 of 6", "same_strongest_shell": true, "mean_change_in_the_largest_principal_value_percent": 6}, "PBEsol": {"overlap_of_the_atoms'_spins": 0.8, "shells_with_the_same_sign_of_a": "6 of 6", "same_strongest_shell": true, "mean_change_in_the_largest_principal_value_percent": 20}}, "host_crystal": {"space_group": "Fd-3m", "primitive_cell_Å": ["0.0000 2.8289 -2.8289", "-2.8285 -2.8288 0.0000", "0.0000 2.8289 2.8289"], "supercell_matrix": [[3, 6, 3], [3, 0, 3], [3, 0, -3]], "nearest_image_Å": 17}, "run_times": ["a rough start in PBEsol or PBEsol+U, an HSE06 relaxation, and the couplings in HSE06 and then in the three other methods, and in PBEsol on a mesh, in VASP (215 atoms): 8,410 s on 32 vCPUs (AMD EPYC)."]}